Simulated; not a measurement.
{"formula": "MnPO4·H2O", "space_group": "C2/c", "property": "magnetocrystalline anisotropy and orbital moments", "method": {"name": "r²SCAN with spin–orbit coupling, in the projected form, by second variation, without the spins' canting", "program": "dft", "known_error": "Our tests hardly cover such a crystal, and so don't give its error. r²SCAN has no unique form for spins that can tilt. On 60 random magnets with small cells, in the DFT code but with older PAW data and coarser k-meshes, the spin–orbit part in its multicollinear form, which we trust less, differed from the projected form's by a median of 21%, and had the other sign for 6."}, "notes": ["These values belong to the calculated collinear order, which may well not be the real one, and another order would have others.", "Spin–orbit coupling is added to the collinear state by second variation. In r²SCAN the spin moments within atomic spheres are Mn ±3.28 μB. This calculation leaves out the U, so its moments and gap differ from the ground state's. Without spin–orbit coupling, and on a rough k-mesh, the gap is about 1.8 eV.", "None of the insulators with first-row d³ or high-spin d⁵ ions that we set against measurement had a measured anisotropy over 0.3 meV per magnetic atom. Where the calculated one was larger, PBE and r²SCAN have differed by as much as a factor of two or three.", "The anisotropy is for 0 K, and includes the dipolar energy. We haven't tested the orbital moments against measurements.", "The remaining notes are on the crystal's structure and ground state.", "In our tests on oxides, the gap in r²SCAN with a U missed measured ones by 0.5 eV on average, and was about as often too wide as too narrow.", "r²SCAN+U can choose the wrong magnetic order, or give one to a crystal that really has none."], "caution": "Some of these results are doubtful; see the notes after them.", "values": {"anisotropy_constant_MJ_per_m3": 0.6, "anisotropy_energy_meV_per_magnetic_atom": 0.34, "easy_axis": "[1 0 0.93]", "hard_axis": "[1 0 −0.93]", "direction_is_clear_of_the_known_error": null, "orbital_moments_μB": {"spins along [1 0 0.93]": {"Mn": -0.019}, "spins along b": {"Mn": -0.009}}}, "structure": {"cell": {"a": 6.864, "b": 7.574, "c": 7.396, "beta": 112.02}, "sites": [["Mn", "4c", 0.25, 0.25, 0], ["H", "8f", 0.088, 0.0238, 0.7033], ["P", "4e", 0, 0.4226, 0.25], ["O", "4e", 0, 0.8999, 0.25], ["O", "8f", 0.0368, 0.306, 0.0969], ["O", "8f", 0.1971, 0.461, 0.8452]], "relaxed_in": "r²SCAN+U (U = 1.7 eV on Mn)", "starting_structure": "a measured one from the Crystallography Open Database"}, "ground_state": {"method": "r²SCAN+U", "program": "dft", "energy_above_hull_meV_per_atom": 0, "magnetic_order": "antiferromagnetic"}, "notes_on_the_results": {"notes": ["In the calculated order, spins are opposed in all of the Mn–Mn pairs at 3.99 Å and in all at 5.11 Å. The real crystal's pattern can be another.", "These values may be far off, even in sign, since it is an insulator whose Mn has 4 of one spin's d orbitals, and none of the other's, over 80% full.", "The easiest direction comes out as [1 0 0.93]. Spins along b cost 0.335 meV per magnetic atom more, and along [1 0 −0.93], the hardest, 0.506. The barrier between the first two is K = 0.60 MJ/m³. In our tests on insulators semilocal functionals have missed by as much as this K, so which direction is easiest is in some doubt.", "In meV per magnetic atom, the energy along b less that along [1 0 0.93] is made of +0.366 from spin–orbit coupling in second variation and −0.031 from the dipolar fields between the atoms (without a sample's shape). Half the change in each element's spin–orbit energy is Mn +0.376, H +0.000, P +0.001, O −0.008. That splits what two elements cause together equally between them, and would add up to the first part if second order were exact.", "Orbital moments are means over a site's atoms, projected on orthogonalised (Löwdin) atomic orbitals, in second variation, and positive where parallel to the atom's spin.", "The dipolar part is summed over the spin density of the run without spin–orbit coupling. It leaves out each atom's field on itself, taking an atom to be all the points that lie nearest to it. With touching spheres as the atoms, it would be −0.019 meV per magnetic atom, in place of −0.031.", "In its projected form, r²SCAN sees the spin density only along the direction that is being tested, so a tilt of the spins away from that direction has no exchange field. Symmetry lets the spins cant when they lie along some of these directions. The projected form leaves out the energy of that canting, which can exceed the whole anisotropy, and reverse its sign. Second variation in the multicollinear form, which includes canting but can also give an ion a false anisotropy, above all one of spin ½, would make the whole energy along b less that along [1 0 0.93] +0.328 meV per magnetic atom, in place of +0.335.", "The finest k-mesh has 192 points, with a smearing of 0.05 eV. The directions are compared by their free energies at that smearing. The PAW data and the cutoff, of 594 eV, are the defaults of the DFT code."]}, "run_times": {"this_property": ["r²SCAN single point (36 atoms, 24 k-points, spin-polarised): 15 s on 4 vCPUs (Intel Xeon).", "NumPy and SciPy, dipolar sum over the spin density: 17 s on 4 vCPUs (Intel Xeon).", "r²SCAN single point with force-theorem magnetic anisotropy, continued from the converged state, 3 runs (36 atoms, 24 k-points, spin-polarised): from 54 s to 3.9 min (192-point k-mesh for the non-self-consistent bands) on 4 vCPUs (Intel Xeon), summing to 7.5 min.", "Together these used 32 vCPU-minutes."]}}